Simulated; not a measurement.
{"material": "Nb(110) on Ti-ended Ti₂AlN(0001) (211 MAX structure)", "family": "metal films on ceramics with which they would react", "design": {"metal": "Nb(110)", "substrate": "Ti2AlN(0001):Ti"}, "interface": "Nb(110) on Ti-ended Ti₂AlN(0001) (211 MAX structure)", "metal_structure": "bcc", "model": "A clean film on a clean face, at 0 K. It is strained to a common cell with at least six of its atoms to a layer, and never to a smaller one or a multiple of that, even where the two lattices match, so it usually meets the face at many different sites. The work of adhesion is the work to part them, or twice the metal's surface energy if that is less. The contact angle follows from it by the Young–Dupré equation.", "method": "r²SCAN+rVV10 with PAW at 450 eV, in the DFT code. The learned potential PET-MAD searched for the face's reconstruction and the film's placing, and DFT relaxed the lowest that it found, with the ceramic's lower half held and the film's outer layers rigid. There is no dipole correction. Each material's crystal and surface energy, and an insulator's band edges, were calculated once beforehand, and aren't among this design's timed runs.", "check_against_measurements": {"summary": "This method failed its check. On 45 pairs that would react, changes in the work of adhesion were 1.3 J/m² from those of liquid drops, mostly read at second hand, where 0.45 was allowed and predicting none gives 0.94. Under half of the large changes had the right sign. The drops' works were divided by 0.78, for temperature. A real drop lies on the products of its reaction, while this film lies on the unreacted crystal. The angle was not scored, and the height and any barrier are unchecked.", "properties": {}}, "warnings": ["This face's ending names its highest atoms, or an ionic crystal's highest cation, which needn't make up its whole outer plane."], "work_of_adhesion_J_per_m2": 4.77, "work_to_part_J_per_m2": 4.77, "work_to_part_before_sides_relax_J_per_m2": 4.92, "work_to_part_by_PET_MAD_J_per_m2": 4.42, "contact_angle_degrees": 22, "metal_surface_energy_J_per_m2": 2.48, "ceramic_surface_energy_mean_of_both_faces_J_per_m2": 2.55, "first_layer_above_highest_ceramic_atom_angstrom": 2.44, "first_layer_to_nearest_ceramic_atom": {"Nb–Al": {"least_angstrom": 7.11, "mean_angstrom": 7.14}, "Nb–Ti": {"least_angstrom": 2.6, "mean_angstrom": 2.75}, "Nb–N": {"least_angstrom": 3.65, "mean_angstrom": 3.78}}, "in_the_top_angstrom_of_a_cell_of_the_bare_face": "1 Ti", "area_angstrom2": 76.4, "film_principal_strains": [0.045, -0.0475], "angle_as_laid_between_film_shortest_in_plane_bond_and_face_shortest_repeat_degrees": 15.3, "k_mesh": [4, 3, 1], "crystals": ["Ti₂AlN is indexed in P63/mmc, with a = 2.971 Å, c = 13.601 Å, as DFT relaxed it. It started from the Materials Project's entry mp-4978, which PET-MAD relaxed first."], "structure_relaxed_by_PET_MAD": {"cell_angstrom": [[-1.485, 7.719, 0.0], [-8.913, -5.146, 0.0], [0.0, 0.0, 31.907]], "elements": ["Al", "Al", "Al", "Al", "Al", "Al", "Al", "Al", "Al", "Al", "Ti", "Ti", "Ti", "Ti", "Ti", "Ti", "Ti", "Ti", "Ti", "Ti", "N", "N", "N", "N", "N", "N", "N", "N", "N", "N", "Ti", "Ti", "Ti", "Ti", "Ti", "Ti", "Ti", "Ti", "Ti", "Ti", "Al", "Al", "Al", "Al", "Al", "Al", "Al", "Al", "Al", "Al", "Ti", "Ti", "Ti", "Ti", "Ti", "Ti", "Ti", "Ti", "Ti", "Ti", "N", "N", "N", "N", "N", "N", "N", "N", "N", "N", "Ti", "Ti", "Ti", "Ti", "Ti", "Ti", "Ti", "Ti", "Ti", "Ti", "Nb", "Nb", "Nb", "Nb", "Nb", "Nb", "Nb", "Nb", "Nb", "Nb", "Nb", "Nb", "Nb", "Nb", "Nb", "Nb", "Nb", "Nb", "Nb", "Nb", "Nb", "Nb", "Nb", "Nb", "Nb", "Nb", "Nb", "Nb", "Nb", "Nb", "Nb", "Nb", "Nb", "Nb", "Nb", "Nb", "Nb", "Nb", "Nb", "Nb"], "positions_angstrom": [[-7.427, -0.858, 5.5], [-8.913, 1.715, 5.5], [-4.456, -0.858, 5.5], [-5.942, 1.715, 5.5], [-7.427, 4.288, 5.5], [-2.971, 1.715, 5.5], [-4.456, 4.288, 5.5], [-8.913, -3.431, 5.5], [-1.485, 4.288, 5.5], [-2.971, 6.861, 5.5], [-5.942, -1.715, 7.725], [-7.427, 0.858, 7.725], [-2.971, -1.715, 7.725], [-4.456, 0.858, 7.725], [-5.942, 3.43, 7.725], [-1.485, 0.858, 7.725], [-2.971, 3.43, 7.725], [-7.427, -4.288, 7.725], [-8.913, -1.715, 7.725], [-1.485, 6.003, 7.725], [-7.427, -2.573, 8.906], [-8.913, -0.0, 8.906], [-5.942, 5.146, 8.906], [-5.942, -0.0, 8.906], [-7.427, 2.573, 8.906], [-2.971, -0.0, 8.906], [-4.456, 2.573, 8.906], [-1.485, 7.718, 8.906], [-1.485, 2.573, 8.906], [-2.971, 5.146, 8.906], [-7.427, -0.858, 10.068], [-8.913, 1.715, 10.068], [-4.456, -0.858, 10.068], [-5.942, 1.715, 10.068], [-5.942, -3.43, 10.068], [-2.971, 1.715, 10.068], [-4.456, 4.288, 10.068], [-8.913, -3.43, 10.068], [-1.486, 4.288, 10.068], [-1.486, -0.858, 10.068], [-5.938, -1.72, 12.299], [-7.428, 0.867, 12.298], [-2.974, -1.715, 12.301], [-4.462, 0.854, 12.301], [-5.946, 3.43, 12.301], [-1.486, 0.857, 12.296], [-2.978, 3.43, 12.294], [-7.424, -4.285, 12.297], [-8.91, -1.713, 12.291], [-1.487, 6.016, 12.296], [-7.421, -0.855, 14.528], [-8.919, 1.732, 14.543], [-4.457, -0.878, 14.542], [-5.956, 1.71, 14.544], [-7.421, 4.28, 14.548], [-2.976, 1.706, 14.529], [-4.455, 4.277, 14.542], [-8.913, -3.428, 14.526], [-1.49, 4.297, 14.519], [-2.974, 6.867, 14.542], [-7.419, -2.553, 15.685], [-8.933, 0.013, 15.655], [-5.927, 5.113, 15.717], [-5.96, -0.009, 15.699], [-7.45, 2.58, 15.736], [-2.982, -0.014, 15.702], [-4.444, 2.555, 15.694], [-1.506, 7.742, 15.708], [-1.478, 2.582, 15.656], [-2.966, 5.141, 15.676], [-5.895, -1.719, 16.87], [-7.482, 0.848, 16.864], [-4.437, 5.972, 16.887], [-4.481, 0.824, 16.846], [-5.912, 3.359, 16.864], [-1.537, 0.882, 16.868], [-2.933, 3.412, 16.852], [-8.96, 3.488, 16.842], [-8.902, -1.681, 16.819], [-1.513, 6.032, 16.871], [-7.789, 8.817, 19.336], [-5.041, 9.633, 19.324], [-2.317, 10.159, 19.33], [-8.521, 5.969, 19.342], [-5.557, 6.867, 19.327], [-2.64, 7.362, 19.348], [-8.699, 2.897, 19.416], [-6.123, 4.115, 19.415], [-4.765, 12.403, 19.36], [-10.762, 7.822, 19.335], [-9.131, 9.786, 21.722], [-6.305, 10.592, 21.738], [-3.499, 11.319, 21.718], [-9.578, 6.927, 21.692], [-6.736, 7.773, 21.699], [-3.905, 8.506, 21.719], [-10.016, 4.098, 21.736], [-7.187, 4.923, 21.726], [-4.369, 5.694, 21.727], [-1.554, 6.416, 21.728], [-7.94, 8.763, 24.077], [-5.118, 9.535, 24.077], [-2.295, 10.307, 24.077], [-8.386, 5.933, 24.077], [-5.563, 6.705, 24.077], [-2.741, 7.476, 24.077], [-8.831, 3.102, 24.077], [-6.009, 3.874, 24.077], [-4.672, 12.365, 24.077], [-10.762, 7.991, 24.077], [-9.128, 9.792, 26.407], [-6.306, 10.564, 26.407], [-3.484, 11.336, 26.407], [-9.574, 6.962, 26.407], [-6.752, 7.734, 26.407], [-3.929, 8.506, 26.407], [-10.02, 4.132, 26.407], [-7.197, 4.904, 26.407], [-4.375, 5.675, 26.407], [-1.553, 6.447, 26.407]]}, "structure_relaxed_by_DFT": {"cell_angstrom": [[-1.485, 7.719, 0.0], [-8.913, -5.146, 0.0], [0.0, 0.0, 31.907]], "elements": ["Al", "Al", "Al", "Al", "Al", "Al", "Al", "Al", "Al", "Al", "Ti", "Ti", "Ti", "Ti", "Ti", "Ti", "Ti", "Ti", "Ti", "Ti", "N", "N", "N", "N", "N", "N", "N", "N", "N", "N", "Ti", "Ti", "Ti", "Ti", "Ti", "Ti", "Ti", "Ti", "Ti", "Ti", "Al", "Al", "Al", "Al", "Al", "Al", "Al", "Al", "Al", "Al", "Ti", "Ti", "Ti", "Ti", "Ti", "Ti", "Ti", "Ti", "Ti", "Ti", "N", "N", "N", "N", "N", "N", "N", "N", "N", "N", "Ti", "Ti", "Ti", "Ti", "Ti", "Ti", "Ti", "Ti", "Ti", "Ti", "Nb", "Nb", "Nb", "Nb", "Nb", "Nb", "Nb", "Nb", "Nb", "Nb", "Nb", "Nb", "Nb", "Nb", "Nb", "Nb", "Nb", "Nb", "Nb", "Nb", "Nb", "Nb", "Nb", "Nb", "Nb", "Nb", "Nb", "Nb", "Nb", "Nb", "Nb", "Nb", "Nb", "Nb", "Nb", "Nb", "Nb", "Nb", "Nb", "Nb"], "positions_angstrom": [[-7.427, -0.858, 5.5], [-8.913, 1.715, 5.5], [-4.456, -0.858, 5.5], [-5.942, 1.715, 5.5], [-7.427, 4.288, 5.5], [-2.971, 1.715, 5.5], [-4.456, 4.288, 5.5], [-8.913, -3.431, 5.5], [-1.485, 4.288, 5.5], [-2.971, 6.861, 5.5], [-5.942, -1.715, 7.725], [-7.427, 0.858, 7.725], [-2.971, -1.715, 7.725], [-4.456, 0.858, 7.725], [-5.942, 3.43, 7.725], [-1.485, 0.858, 7.725], [-2.971, 3.43, 7.725], [-7.427, -4.288, 7.725], [-8.913, -1.715, 7.725], [-1.485, 6.003, 7.725], [-7.427, -2.573, 8.906], [-8.913, -0.0, 8.906], [-5.942, 5.146, 8.906], [-5.942, -0.0, 8.906], [-7.427, 2.573, 8.906], [-2.971, -0.0, 8.906], [-4.456, 2.573, 8.906], [-1.485, 7.718, 8.906], [-1.485, 2.573, 8.906], [-2.971, 5.146, 8.906], [-7.427, -0.858, 10.068], [-8.913, 1.715, 10.068], [-4.456, -0.858, 10.068], [-5.942, 1.715, 10.068], [-5.942, -3.43, 10.068], [-2.971, 1.715, 10.068], [-4.456, 4.288, 10.068], [-8.913, -3.43, 10.068], [-1.486, 4.288, 10.068], [-1.486, -0.858, 10.068], [-5.94, -1.722, 12.302], [-7.432, 0.862, 12.301], [-2.97, -1.719, 12.303], [-4.464, 0.851, 12.305], [-5.942, 3.43, 12.305], [-1.487, 0.856, 12.3], [-2.976, 3.43, 12.298], [-7.425, -4.284, 12.302], [-8.915, -1.715, 12.296], [-1.488, 6.009, 12.298], [-7.425, -0.862, 14.533], [-8.92, 1.726, 14.54], [-4.458, -0.876, 14.542], [-5.955, 1.715, 14.542], [-7.426, 4.284, 14.548], [-2.977, 1.714, 14.535], [-4.456, 4.285, 14.545], [-8.919, -3.427, 14.533], [-1.492, 4.297, 14.53], [-2.973, 6.862, 14.546], [-7.419, -2.554, 15.697], [-8.93, 0.01, 15.668], [-5.93, 5.12, 15.723], [-5.952, -0.008, 15.697], [-7.446, 2.576, 15.719], [-2.983, -0.011, 15.696], [-4.448, 2.552, 15.7], [-1.51, 7.735, 15.703], [-1.482, 2.578, 15.68], [-2.972, 5.139, 15.695], [-5.895, -1.715, 16.891], [-7.46, 0.852, 16.862], [-4.445, 5.986, 16.903], [-4.471, 0.826, 16.863], [-5.92, 3.367, 16.878], [-1.536, 0.873, 16.886], [-2.949, 3.412, 16.867], [-8.957, 3.472, 16.861], [-8.91, -1.69, 16.839], [-1.51, 6.033, 16.878], [-7.786, 8.844, 19.311], [-5.035, 9.626, 19.312], [-2.304, 10.142, 19.323], [-8.51, 5.959, 19.331], [-5.603, 6.841, 19.319], [-2.647, 7.337, 19.344], [-8.72, 2.942, 19.4], [-6.07, 4.089, 19.403], [-4.726, 12.42, 19.348], [-10.697, 7.855, 19.3], [-9.109, 9.789, 21.69], [-6.302, 10.592, 21.71], [-3.51, 11.317, 21.692], [-9.58, 6.939, 21.662], [-6.725, 7.772, 21.671], [-3.879, 8.52, 21.695], [-10.008, 4.108, 21.709], [-7.194, 4.932, 21.699], [-4.368, 5.694, 21.695], [-1.526, 6.427, 21.687], [-7.934, 8.767, 24.005], [-5.112, 9.538, 24.005], [-2.289, 10.31, 24.005], [-8.38, 5.936, 24.005], [-5.557, 6.708, 24.005], [-2.735, 7.48, 24.005], [-8.825, 3.106, 24.005], [-6.003, 3.878, 24.005], [-4.666, 12.369, 24.005], [-10.756, 7.995, 24.005], [-9.122, 9.796, 26.336], [-6.3, 10.568, 26.336], [-3.478, 11.34, 26.336], [-9.568, 6.966, 26.336], [-6.746, 7.737, 26.336], [-3.923, 8.509, 26.336], [-10.014, 4.135, 26.336], [-7.191, 4.907, 26.336], [-4.369, 5.679, 26.336], [-1.546, 6.451, 26.336]]}, "notes_on_the_results": {"warnings": ["By PET-MAD's energies of known phases, these two would react, by 0.04 eV an atom. This is their contact before any new phase has grown."]}, "run_times": ["search of a film's placings with PET-MAD (120 atoms): 41 s on 16 vCPUs (AMD EPYC).", "r²SCAN+rVV10 relaxation of a slab, 5 runs (40 to 120 atoms): 22 to 212 s each on 16 vCPUs (AMD EPYC)."]}